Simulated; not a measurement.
{"formula": "NbNiSn", "space_group": "F-43m", "property": "orbital make-up of the electronic states", "method": {"name": "r²SCAN, with Löwdin's projections of the states", "program": "our DFT code", "known_error": "In our tests on 61 crystals, our DFT code and VASP agreed within 0.05 eV on a centre and 1 point on a share nine times in ten, but another choice of orbitals often changes a share by 10 to 60% of itself, and typically moves a centre by 0.1 eV, or by 0.3 for an early metal's d and 0.7 for a metal's p."}, "notes": ["Our DFT code projects the states on free atoms' orbitals, made orthogonal by Löwdin's method, and our own script averages over energy, so counts and shares are approximate.", "A shell's centre is the mean energy of the middle 80% of its filled states, over all its element's atoms, and its marks are the means around their 10% and 90% points. Its count includes its share of the bonds, so a formally empty shell has one too.", "Energies are from the Fermi level, and states are counted down to −12 eV, or −17 for Nb 4d, Sn 5s and Sn 5p. A shell may have gaps between its marks, so its centre is a mean and needn't be a level. Weight in a distant band can pull a mark far out, and the centre too.", "Densities of states are of both spins, and are converged to about 5%, except beside narrow peaks and in dips. Those at the Fermi level are averaged over about 0.1 eV, so beside a steep edge they take in its tail.", "The rest of the states lies in shells that aren't named, such as most elements' outer s, or in no orbital, as between the atoms. Most metals' empty p shells aren't projected on, so their neighbours' counts and shares take in part of that weight.", "These states are calculated without spin–orbit coupling, which would split Sn 5p."], "caution": "The crystal's structure or ground state is in some doubt; see the notes after the results.", "structure": {"cell": {"a": 5.974}, "sites": [["Nb", "4a", 0, 0, 0], ["Ni", "4c", 0.25, 0.25, 0.25], ["Sn", "4b", 0.5, 0.5, 0.5]], "relaxed_in": "r²SCAN", "starting_structure": "a calculated one from the Open Quantum Materials Database"}, "values": {"filled_shells": {"Nb 4d": {"electrons_per_atom": 4.3, "centre_eV": -3.09, "lower_mark_eV": -6.1, "upper_mark_eV": -0.8}, "Ni 3d": {"electrons_per_atom": 8.8, "centre_eV": -3.23, "lower_mark_eV": -4.4, "upper_mark_eV": -2.0}, "Sn 5s": {"electrons_per_atom": 1.3, "centre_eV": -8.99, "lower_mark_eV": -10.1, "upper_mark_eV": -5.9}, "Sn 5p": {"electrons_per_atom": 3.0, "centre_eV": -3.89, "lower_mark_eV": -5.8, "upper_mark_eV": -1.9}}, "states_at_the_fermi_level_per_eV_per_atom": 1.12, "mean_states_per_eV_per_atom_in_ranges_from_the_fermi_level": {"−1.5 to 0 eV": 0.22, "−0.3 to 0 eV": 0.73, "0 to 0.3 eV": 1.67, "0 to 1.5 eV": 1.11}, "shares_at_the_fermi_level_percent": {"Nb 4d": 65, "Ni 3d": 27, "Sn 5p": 5, "the rest": 2}, "states_at_the_fermi_level_per_eV_per_atom_of_its_element": {"Nb 4d": 2.2, "Ni 3d": 0.9, "Sn 5s": 0.017, "Sn 5p": 0.18}}, "ground_state": {"method": "r²SCAN", "program": "our DFT code", "energy_above_hull_meV_per_atom": 97, "magnetic_order": "none"}, "notes_on_the_results": {"notes": ["Within 1.5 eV of the Fermi level the density of states, per eV and atom and averaged over about 0.1 eV, is highest (1.91) at +0.40 eV. It stays above half of that from −0.08 to +0.58 eV. Unaveraged, it is under 0.002, as in a gap or a very light band, from about −1.78 to −0.78 eV.", "The remaining notes are on the crystal's structure and ground state.", "Learned potentials relaxed some other structures of this formula and put them higher, and DFT didn't calculate them, so one may still be lower."]}, "run_times": {"this_property": ["Our DFT code, r²SCAN single point with density of states (3 atoms, 10×10×10 k-mesh, 19×19×19 k-mesh for the density of states): 18 s on 4 vCPUs (AMD EPYC)."]}}